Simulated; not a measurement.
{"formula": "Ba2BiInSe5", "space_group": "Cmc2_1", "property": "piezoelectric response", "method": {"name": "r²SCAN+rVV10, from the Berry phases and stresses of strained cells, the Born charges and the vibrations at Γ, at 0 K, with the response to a field in r²SCAN", "program": "dft", "known_error": "In our tests of r²SCAN on three crystals like wurtzite, d₃₃ was 2 to 20% from the measured one, and a soft crystal's coefficients, or those whose electrons' and atoms' parts largely cancel, can be much further off."}, "notes": ["The coefficients are the independent ones of one domain, in Voigt's notation, with x along a and y in the plane of a and b. e is for a held strain, and d for a free crystal. Both change sign in the inverted crystal.", "The values leave out spin–orbit coupling."], "caution": "The crystal's structure or ground state is in some doubt; see the notes after the results.", "values": {"largest_longitudinal_e_C_per_m2": 0.26, "largest_longitudinal_d_pC_per_N": 6.4, "largest_shear_d_pC_per_N": 13.7, "size_of_hydrostatic_d_pC_per_N": 3.9, "largest_longitudinal_g_mV_m_per_N": 45.2, "largest_thickness_coupling_k2_percent": 0.7, "largest_shear_thickness_coupling_k2_percent": 1.7, "largest_clamped_film_e31f_C_per_m2": 0.39, "largest_harvesting_figure_GPa": 1.1, "e_C_per_m2": {"e15": 0.3, "e24": 0.14, "e31": 0.09, "e32": 0.37, "e33": -0.05}, "d_pC_per_N": {"d15": 8.8, "d24": 7.6, "d31": 0.9, "d32": 9.3, "d33": -6.4}, "elastic_constants_GPa": {"C11": 82.8, "C12": 25.3, "C13": 35.1, "C22": 56.5, "C23": 29.1, "C33": 55.5, "C44": 18.0, "C55": 34.4, "C66": 22.9}}, "structure": {"cell": {"a": 4.325, "b": 19.093, "c": 13.23}, "sites": [["Ba", "4a", 0, 0.1134, 0], ["Ba", "4a", 0, 0.129, 0.3735], ["Bi", "4a", 0, 0.2163, 0.6632], ["In", "4a", 0, 0.442, 0.2438], ["Se", "4a", 0, 0.045, 0.6322], ["Se", "4a", 0, 0.2847, 0.0177], ["Se", "4a", 0, 0.3125, 0.32], ["Se", "4a", 0, 0.3585, 0.6843], ["Se", "4a", 0, 0.4957, 0.914]], "relaxed_in": "r²SCAN+rVV10", "starting_structure": "a measured one from the Crystallography Open Database"}, "ground_state": {"method": "r²SCAN+rVV10", "program": "dft", "energy_above_hull_meV_per_atom": 0, "magnetic_order": "none"}, "notes_on_the_results": {"notes": ["The longitudinal e is largest in size along (x, y, z) = (0.83, 0.00, 0.56), at +0.26 C/m². Of that, +0.25 comes from the electrons with the atoms held, and +0.01 from the atoms' shifts.", "A plate's most nearly longitudinal thickness vibration has a coupling k² of up to 0.7%, with the plate's normal along (x, y, z) = (0.00, 0.83, 0.55). Along it, the static permittivity with the cell held is 15.9, and the stiffness against stretching is 60 GPa. A shear thickness vibration's k² is up to 1.7%, with the normal along (x, y, z) = (0.00, 0.53, 0.85). Its motion is along (x, y, z) = (0.00, 0.82, −0.57), with an e of 0.18 C/m² in size and a stiffness at zero field of 14.2 GPa. The static permittivity along that normal is 15.7.", "In a film that its substrate holds in the plane, the transverse coefficient e₃₁,f, which is the charge on its faces for a stretch in the plane, is up to 0.39 C/m² in size, with the film's normal along c. With that normal, e₃₁,f is +0.39 C/m² for a stretch along (x, y, z) = (0.00, 1.00, 0.00), against +0.12 for one across that. Of the +0.39, −0.04 comes from the electrons with the atoms held, and +0.43 from the atoms' shifts. The harvesting figure e₃₁,f²/ε is up to 1.1 GPa, with the normal along c, where the film's relative permittivity is 15.5.", "In size, the largest longitudinal d is 6.4 pC/N, along c. The largest voltage coefficient g of a plate with electrodes on its faces, which is d over the free crystal's permittivity, both along its normal, is 45.2 mV m/N, along c. The largest shear coefficient of any cut is 13.7 pC/N in size, with the field along (x, y, z) = (0.00, 0.53, 0.85), and the shear in a plane that contains the field. The hydrostatic coefficient, which is the polarisation that an equal pressure on all sides gives, is 3.9 pC/N in size. For a field along the polar axis, in whichever sense gives the larger result, the least of the three principal strain coefficients is −6.4 pC/N.", "The remaining notes are on the crystal's structure and ground state.", "Spin–orbit coupling narrows the gap in r²SCAN+rVV10 little, if at all. In our tests on such compounds of Pb, Bi or Po, that gap was typically 20 to 30% narrower than HSE06's, which may itself be too wide."]}, "run_times": {"this_property": ["r²SCAN+rVV10 finite-difference Γ-point phonons with their ground state (18 atoms, 40 k-points): 3.3 min on 16 vCPUs (AMD EPYC).", "r²SCAN DFPT permittivity and Born charges with their ground state (18 atoms, 40 k-points, further k-points of its own for the field's response): 96 s on 16 vCPUs (AMD EPYC).", "r²SCAN+rVV10 single point with Berry-phase polarisation, 7 runs (18 atoms, 192 k-points): 33 s to 2.6 min each on 16 vCPUs, summing to 6.6 min.", "Together these used 3.1 vCPU-hours."]}}